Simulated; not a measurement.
{"step": "MoCp(CO)2* → Mo(CO)2* + (Cp)*", "abbreviations": {"Cp": "cyclopentadienyl, C5H5"}, "face": "Mo(110)", "about": "Part of a network of reactions for the thermal atomic layer deposition of Mo on itself. The slab was cut from the crystal at rev-vdW-DF2's lattice (a = 3.149 Å), and is 6.7 Å thick, with its lowest 50% of atoms held. In rev-vdW-DF2's tests of this slab with Cl, CO and an adatom, a finer k-mesh than the energies' moved an energy of adsorption by up to 0.03 eV (1.5%), a wider cell (where the site was the same) by 0.02 eV (0.8%), and more held layers by 0.02 eV (0.9%), where the percentages are of those energies' mean size. ", "method": "Plane-wave PAW DFT in our DFT code. rev-vdW-DF2 made the structures and vibrations, from starts that learned potentials proposed, and r²SCAN+rVV10, optB88-vdW and RPBE are single points on those structures. optB88-vdW is close kin to rev-vdW-DF2, so their agreement shows little, and RPBE has no dispersion, so it binds large fragments too weakly. A star marks what is adsorbed. Each fragment is alone in its cell on a clean face, where a film that grows is crowded and rough. Energies are electronic, with no zero-point energy unless they say so. The slab is Mo100, with its lowest 50 atoms held, in a cell of 1.75 nm² by 25 Å, with a dipole correction. Its k-mesh is 2×2 shifted for structures and 3×3 for energies, which are extrapolated from a Gaussian smearing of 0.2 eV. Each energy had a search for lower electronic states. rev-vdW-DF2's also tested for a magnet, and the other methods have spin only where it found one. Wavenumbers are with the slab held still, so by the reduced mass the stretch of a bond to one of its atoms is too low, by up to about half where that atom is much the lighter. Reactants and products are each at their lowest found, and apart, from runs that aren't among those timed here. Atoms count as bonded within 1.22 times the sum of their covalent radii plus 0.1 Å, and hollows of different stacking aren't told apart.", "search": "The learned potential PET-MAD began 64 scans, and refined the lowest, which it also tried at 24 other places. Another learned potential climbed from 32 copies of the lowest tops. DFT tried 1 of the lowest paths, and a lower one may exist. Moves between sites and conformers are taken to be faster than the step. One calculator jumped between all these structures, which is the likely cause of any warning on its trajectory's energy.", "known_errors": ["Against 15 barriers of small molecules on Ru, Rh, Ir and NiAl, derived from measurements (three are those of functionals that match molecular beams, one of them RPBE), the mean absolute error was 0.41 eV (46% of the mean size) in rev-vdW-DF2, 0.50 (55%) in r²SCAN+rVV10, 0.35 (39%) in optB88-vdW and 0.16 (18%) in RPBE. On average rev-vdW-DF2 put the 7 from the gas 0.56 eV (77%) too low, the 5 splittings on the surface 0.29 eV (31%) too low and the 3 recombinations 0.28 eV (22%) too high. In rev-vdW-DF2, 29 differences between them of over 0.2 eV (0.87 on average) were 58% off, and 86% had the right sign. So rev-vdW-DF2 missed our pass mark (0.2 eV and 25%, with differences under 50% off and 85% right in sign). RPBE met it. Trends between faces are barely tested. No measured case had a halogen, a precursor or a large ligand, or was on Mo or a silicide.", "In all 26 whole reactions that were checked against tabulated enthalpies (of metal halides, carbonyls and RuO₄), all four methods put the way from the gaseous precursor to the film too far uphill, by a mean 1.6 to 1.9 eV a molecule (47% to 57% of the mean size). Their spread doesn't show this error, and how it's shared among the steps is unknown.", "A random 162 steps were searched again on PET-MAD alone, about three times as hard and from another seed. In rev-vdW-DF2 its top was over 0.1 eV lower (about 14% of a typical barrier) in 24, and that much higher in 11. Only 10 of the lower ones were converged saddles that lead to the products, and those were at most 0.5 eV lower.", "As a test of the program alone, VASP made r²SCAN+rVV10 single points on the same structures for 1099 steps of smaller fragments without spin. Its barriers differed from our DFT code's by a mean 0.004 eV (0.6% of their mean size), and by at most 0.03."], "outcome": "The top is a saddle that was converged on DFT's forces, with a negative curvature along its mode. DFT relaxations from its two sides gave the structures before and after it. Those could stop at 0.05 eV/Å, so either may be a shelf and no true minimum. It's the highest point of a path of several stages, not all of which DFT followed.", "top_above_the_reactants_eV": {"rev-vdW-DF2": 1.7, "r²SCAN+rVV10": 1.82, "optB88-vdW": 1.77, "RPBE": 2.12, "range": "0.42 eV, 23% of their mean size (0.12 eV without RPBE)"}, "reaction_energy_eV": {"rev-vdW-DF2": 0.6, "r²SCAN+rVV10": 0.62, "optB88-vdW": 0.7, "RPBE": 0.88, "range": "0.28 eV, 40% of their mean size (0.10 eV without RPBE)", "signs": "agree"}, "rates": {"about": "By transition-state theory, at kT/h over the highest in free energy of the top and the two sides, with no tunnelling, diffusion or count of equivalent paths. Where two fragments meet, a constant is per site, and is to be multiplied by both coverages. The adsorbate's atoms vibrate harmonically on a rigid slab, with imaginary modes and those under 50 cm⁻¹ raised to that, which understates the entropy of what is loosely bound.", "°C": [200, 300, 400], "forward": {"rev-vdW-DF2_zero_point_change_to_the_top_eV": -0.16, "rev-vdW-DF2_prefactor_over_the_top_at_300_°C_per_s": "2.7e+12", "log10_rate_constant_per_s": {"rev-vdW-DF2": [-4.0, -1.1, 1.0], "r²SCAN+rVV10": [-5.3, -2.1, 0.1], "optB88-vdW": [-4.7, -1.7, 0.5], "RPBE": [-8.5, -4.8, -2.1], "range": [4.5, 3.7, 3.1], "range_without_RPBE": [1.3, 1.0, 0.9]}}, "backward": {"rev-vdW-DF2_zero_point_change_to_the_top_eV": -0.06, "rev-vdW-DF2_prefactor_over_the_top_at_300_°C_per_s": "1.6e+13", "log10_rate_constant_per_s": {"rev-vdW-DF2": [2.1, 4.1, 5.5], "r²SCAN+rVV10": [1.0, 3.2, 4.7], "optB88-vdW": [2.5, 4.4, 5.7], "RPBE": [0.5, 2.8, 4.4], "range": [2.0, 1.6, 1.3], "range_without_RPBE": [1.5, 1.2, 1.0]}}}, "in_rev-vdW-DF2": {"apart": {"MoCp(CO)2*": "Mo to 4 Mo; C to 3 Mo (×2); O to 2 Mo (×2)", "Mo(CO)2*": "Mo to 4 Mo; C to 3 Mo (×2); O to 1 Mo (×2)", "(Cp)*": "C to 2 Mo (×4); C to 1 Mo"}, "along_the_path": {"before": {"eV_against_the_top_on_the_structures_mesh": -0.42, "parting_Mo1–C8_Å": 2.25, "bonded": "Mo to 4 Mo; C to 1 Mo (×3); C to 3 Mo (×3); C to 2 Mo; O to 2 Mo; O to 1 Mo"}, "top": {"eV_against_the_top_on_the_structures_mesh": 0.0, "parting_Mo1–C8_Å": 2.86, "bonded": "Mo to 4 Mo; C to 2 Mo (×2); C to 1 Mo; C to 3 Mo (×2); O to 2 Mo; O to 1 Mo"}, "after": {"eV_against_the_top_on_the_structures_mesh": -0.59, "parting_Mo1–C8_Å": 3.47, "bonded": "Mo to 4 Mo; C to 2 Mo (×3); C to 1 Mo (×2); C to 3 Mo (×2); O to 2 Mo; O to 1 Mo"}}, "at_the_top": {"bonds_to_the_slab_Å": {"Mo1–Mo(s)": [2.48, 2.54, 2.94, 2.99], "C2–Mo(s)": [2.18, 2.6], "C4–Mo(s)": [2.39], "C10–Mo(s)": [2.42, 2.51], "C12–Mo(s)": [2.09, 2.3, 2.35], "O13–Mo(s)": [2.15, 2.44], "C14–Mo(s)": [2.12, 2.29, 2.33], "O15–Mo(s)": [2.08]}, "own_bonds_Å": {"C2–C4": 1.47, "C4–C6": 1.46, "C6–C8": 1.39, "C2–C10": 1.48, "C8–C10": 1.47, "Mo1–C12": 2.1, "C12–O13": 1.35, "Mo1–C14": 2.13, "C14–O15": 1.32}, "bader_charge_e": -2.62, "bader_charges_e": {"Mo1": 0.62, "C2": -0.27, "C4": -0.22, "C6": -0.07, "C8": -0.12, "C10": -0.26, "C12": -0.21, "O13": -1.07, "C14": -0.16, "O15": -1.06}, "work_function_eV": {"clean": 4.84, "with_it": 4.39}, "d_band_centre_of_the_bonded_atoms_when_clean_eV": -0.2, "largest_move_of_a_slab_atom_Å": 0.22, "wavenumbers_cm-1": "57i 72 115 121 128 162 164 168 199 237 258 300 316 321 371 403 406 443 461 523 574 633 696 745 760 780 831 847 891 936 978 1006 1051 1056 1135 1157 1204 1258 1308 1415 2779 2833 3021 3044 3100", "structure_Å": "Mo1 0.00 0.00 1.94; C2 -4.65 -1.47 2.04; H3 -5.73 -1.61 2.30; C4 -3.60 -2.46 2.31; H5 -3.81 -3.51 2.57; C6 -2.48 -1.75 2.90; H7 -1.63 -2.25 3.39; C8 -2.69 -0.38 2.82; H9 -2.12 0.41 3.32; C10 -3.97 -0.16 2.12; H11 -4.57 0.76 2.31; C12 -0.68 1.93 1.43; O13 -1.03 3.17 1.84; C14 2.10 0.06 1.61; O15 3.13 0.67 2.18; Mo(s) 1.89 -1.45 0.12; Mo(s) 0.96 1.21 0.00; Mo(s) -0.81 -1.46 0.02; Mo(s) -1.82 1.08 -0.11; Mo(s) -6.31 -1.45 0.04; Mo(s) -3.60 -1.48 0.13; Mo(s) -4.52 1.13 0.03; Mo(s) 0.05 3.69 0.06; Mo(s) -2.67 3.74 0.12; Mo(s) 3.66 1.09 0.21"}}, "notes": ["Whatever has over nine atoms other than H is in a wider cell than the rest. Each energy is taken against its own cell's clean slab."], "run_times": ["a search for a fragment's poses with the learned potential PET-MAD (115 atoms): 828 s on 16 vCPUs (AMD EPYC).", "a search for a step's saddles with the learned potential PET-MAD (115 atoms): 5,807 s on 16 vCPUs (AMD EPYC).", "rev-vdW-DF2 search for a saddle and its ends in our DFT code, with the learned potential PET-MAD choosing the steps (115 atoms): 16,453 s on 16 vCPUs (AMD EPYC).", "rev-vdW-DF2 relaxation of a slab in our DFT code (100 atoms): 112 s on 16 vCPUs (AMD EPYC).", "rev-vdW-DF2 single point on a slab in our DFT code, with a search for lower electronic states, 3 runs (100 to 115 atoms): 64 to 772 s each on 16 vCPUs (AMD EPYC).", "r²SCAN+rVV10 single point on a slab in our DFT code, with a search for lower electronic states, 2 runs (100 to 115 atoms): 253 to 384 s each on 16 vCPUs (AMD EPYC).", "optB88-vdW single point on a slab in our DFT code, with a search for lower electronic states, 2 runs (100 to 115 atoms): 78 to 144 s each on 16 vCPUs (AMD EPYC).", "RPBE single point on a slab in our DFT code, with a search for lower electronic states, 2 runs (100 to 115 atoms): 63 to 130 s each on 16 vCPUs (AMD EPYC).", "searches for saddles and their ends with a learned potential, and not DFT (115 atoms): 22 s on one shared H100.", "rev-vdW-DF2 force constants of an adsorbate by finite differences in our DFT code, 3 runs (115 atoms): 1,445 to 1,908 s each on 16 vCPUs (AMD EPYC)."]}